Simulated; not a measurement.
{"formula": "ScGa3Al2", "space_group": "Cmmm", "property": "orbital make-up of the electronic states", "method": {"name": "r²SCAN, with Löwdin's projections of the states", "program": "our DFT code", "known_error": "In our tests on 61 crystals, our DFT code and VASP agreed within 0.05 eV on a centre and 1 point on a share nine times in ten, but another choice of orbitals often changes a share by 10 to 60% of itself, and typically moves a centre by 0.1 eV, or by 0.3 for an early metal's d and 0.7 for a metal's p."}, "notes": ["Our DFT code projects the states on free atoms' orbitals, made orthogonal by Löwdin's method, and our own script averages over energy, so counts and shares are approximate.", "A shell's centre is the mean energy of the middle 80% of its filled states, over all its element's atoms, and its marks are the means around their 10% and 90% points. Its count includes its share of the bonds, so a formally empty shell has one too.", "Energies are from the Fermi level, and states are counted down to −17 eV. A shell may have gaps between its marks, so its centre is a mean and needn't be a level. Weight in a distant band can pull a mark far out, and the centre too.", "Densities of states are of both spins, and are converged to about 5%, except beside narrow peaks and in dips. Those at the Fermi level are averaged over about 0.1 eV, so beside a steep edge they take in its tail.", "The rest of the states lies in shells that aren't named, such as most elements' outer s, or in no orbital, as between the atoms. Most metals' empty p shells aren't projected on, so their neighbours' counts and shares take in part of that weight.", "The d shell of Sc is wide enough to take in part of the neighbours' states, so its weight in the filled states and at the Fermi level can be too high."], "structure": {"cell": {"a": 4.171, "b": 12.067, "c": 4.007}, "sites": [["Sc", "2a", 0, 0, 0], ["Ga", "2c", 0.5, 0, 0.5], ["Ga", "4j", 0, 0.1701, 0.5], ["Al", "4i", 0, 0.3265, 0]], "relaxed_in": "r²SCAN", "starting_structure": "a calculated one from the Alexandria database"}, "values": {"filled_shells": {"Sc 3d": {"electrons_per_atom": 2.1, "centre_eV": -2.31, "lower_mark_eV": -6.1, "upper_mark_eV": -0.4}, "Ga 4s": {"electrons_per_atom": 1.1, "centre_eV": -6.28, "lower_mark_eV": -10.3, "upper_mark_eV": -1.6}, "Ga 4p": {"electrons_per_atom": 2.1, "centre_eV": -4.04, "lower_mark_eV": -8.8, "upper_mark_eV": -1.0}, "Al 3p": {"electrons_per_atom": 1.9, "centre_eV": -4.73, "lower_mark_eV": -9.6, "upper_mark_eV": -1.1}}, "states_at_the_fermi_level_per_eV_per_atom": 0.31, "mean_states_per_eV_per_atom_in_ranges_from_the_fermi_level": {"−1.5 to 0 eV": 0.33, "−0.3 to 0 eV": 0.31, "0 to 0.3 eV": 0.35, "0 to 1.5 eV": 0.5}, "shares_at_the_fermi_level_percent": {"Ga 4p": 30, "Sc 3d": 23, "Al 3p": 16, "Ga 4s": 14, "the rest": 18}, "states_at_the_fermi_level_per_eV_per_atom_of_its_element": {"Sc 3d": 0.42, "Ga 4s": 0.084, "Ga 4p": 0.18, "Al 3p": 0.14}}, "ground_state": {"method": "r²SCAN", "program": "our DFT code", "energy_above_hull_meV_per_atom": 80, "magnetic_order": "none"}, "notes_on_the_results": {"notes": ["Within 1.5 eV of the Fermi level the density of states, per eV and atom and averaged over about 0.1 eV, is highest (0.60) at +1.20 eV. Within 1.5 eV of the Fermi level it is lowest (0.28) at −0.05 eV."]}, "run_times": {"this_property": ["Our DFT code, r²SCAN single point with density of states (6 atoms, 9×9×9 k-mesh, 4,624-point k-mesh for the density of states): 13 s on 16 vCPUs (AMD EPYC)."]}}